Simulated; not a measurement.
{"formula": "K3EuV2O8", "space_group": "P2_1/m", "property": "Bader charges", "method": {"name": "r²SCAN, with Bader's analysis of the density", "program": "our DFT code", "known_error": "In our tests on over 100 crystals, our DFT code's and VASP's mean charges of an element differed by 0.01 e in the median, and by about 0.3 e at most, in perchlorates, where our DFT code's match a calculation with all the electrons."}, "notes": ["Sites are numbered by element in the order of the structure's list, and are given only where an element's atoms differ by 0.05 e or more.", "A Bader charge is not an oxidation state: in a salt it's usually smaller, and in an alloy it also counts how the atoms share the space.", "Our own script averages the atoms' charges, and gives any maximum of the density on a bond between two like atoms of a non-metal or metalloid to those atoms.", "The remaining notes are on the crystal's structure and ground state.", "r²SCAN puts Eu's filled 4f levels too high, which narrows the gap of a compound of divalent Eu or closes it, and its volume can be 5% too small. It also binds trivalent Eu too weakly, by about 0.6 eV for each Eu atom beyond its usual error, in our test against measurement.", "Beside the open 4f shell of trivalent Ce, Eu or Yb, the gap in r²SCAN usually opens at the 4f levels, and was 4 to 8 times too narrow in our tests on five oxides.", "r²SCAN can choose the wrong magnetic order, or give one to a crystal that really has none."], "caution": "The crystal's structure or ground state is in some doubt; see the notes after the results.", "values": {"mean_charges_e": {"K": 0.86, "Eu": 2.17, "V": 2.22, "O": -1.15}, "charges_of_unlike_sites_e": {"O1": -1.14, "O2": -1.11, "O3": -1.16, "O4": -1.09, "O5": -1.16, "O6": -1.18}, "mean_basin_volumes_Å3": {"K": 19.1, "Eu": 15.1, "V": 7.4, "O": 16.5}}, "structure": {"cell": {"a": 7.498, "b": 5.94, "c": 9.831, "beta": 90.68}, "sites": [["K", "2e", 0.0027, 0.25, 0.192], ["K", "2e", 0.313, 0.25, 0.9198], ["K", "2e", 0.8638, 0.25, 0.5825], ["Eu", "2e", 0.5082, 0.25, 0.2874], ["V", "2e", 0.312, 0.25, 0.5753], ["V", "2e", 0.7405, 0.25, 0.9097], ["O", "2e", 0.2031, 0.25, 0.4222], ["O", "2e", 0.5296, 0.25, 0.5327], ["O", "2e", 0.6669, 0.25, 0.0747], ["O", "2e", 0.9635, 0.25, 0.9071], ["O", "4f", 0.2607, 0.0138, 0.6684], ["O", "4f", 0.3375, 0.5128, 0.1725]], "relaxed_in": "r²SCAN", "starting_structure": "a calculated one from the Materials Project"}, "ground_state": {"method": "r²SCAN", "program": "our DFT code", "energy_above_hull_meV_per_atom": 0, "magnetic_order": "ferromagnetic", "kind_of_order_is_decided_in_this_method": false}, "notes_on_the_results": {"notes": ["The remaining notes are on the crystal's structure and ground state.", "Learned potentials relaxed some other structures of this formula and put them higher, and DFT didn't calculate them, so one may still be lower.", "Its Eu has a moment of about 6 μB, which marks it as trivalent, or nearly so. The real trivalent ion has no moment in its ground state, since its orbital moment, which is left out here, cancels its spin. r²SCAN also puts its one empty majority-spin 4f level at or just above the Fermi level, which closes any real gap or makes it far too narrow.", "The magnetic order is undecided, since the lowest states are too close to rank with confidence.", "The gap depends on the order: in r²SCAN and on the same k-points, another state, with opposed spins and no net moment, has a gap that is 0.09 eV wider."]}, "run_times": {"this_property": ["Our DFT code, r²SCAN single point with Bader charges (28 atoms, 90 k-points, spin-polarised): 59 s on 16 vCPUs (AMD EPYC)."]}}